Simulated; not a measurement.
{"formula": "Mg2FeTa2O8", "space_group": "C2/c", "property": "magnetic ordering temperature, exchange couplings and magnons", "method": {"name": "r²SCAN+U (U = 2.5 eV on Fe) fit to collinear orders' energies, with a classical Monte Carlo", "program": "The DFT code and UppASD 6.0.2", "known_error": "On oxides and fluorides with a U it was mostly too low, and came within a quarter of the measured ordering temperature for 7 of 9 in our first test but only 1 of 11 in a second, where it gave 0.1 to 2 times the measured one, and it was far too high for a ferromagnetic iodide."}, "notes": ["These values belong to the calculated collinear order, which may well not be the real one, and another order would have others.", "The couplings are from the energies of collinear orders, with the relaxed crystal held. 13 runs were made, in cells of up to 52 atoms. The k-meshes have 16 to 36 points.", "The model leaves out anisotropy, which can hold a collinear order against a small gain.", "The Curie–Weiss temperature is much rougher than an ordering temperature, and can have the wrong sign where couplings compete.", "A coupling's neighbours are the number of such pairs that an atom of its first site has, on average.", "With the same couplings, quantum spins S would have mean-field and Curie–Weiss temperatures (S + 1)/S times as large as these classical ones.", "With a U the couplings and magnons may still be too strong. Classical spins order too low, which can hide that in the temperature.", "The values leave out spin–orbit coupling.", "The remaining notes are on the crystal's structure and ground state.", "In our tests on oxides, the gap in r²SCAN with a U missed measured ones by 0.5 eV on average, and was about as often too wide as too narrow.", "r²SCAN+U can choose the wrong magnetic order, or give one to a crystal that really has none."], "caution": "Some of these results are doubtful; see the notes after them.", "values": {"curie_temperature_K": null, "mean_field_temperature_K": null, "curie_weiss_temperature_K": -0.3, "model_keeps_the_order": false, "magnon_bandwidth_meV": null, "mean_spins_with_what_they_induce_μB": {"Fe": 4.0}, "chief_couplings": [{"pair": "Fe–Fe", "distance_Å": 3.14, "neighbours": 2, "J_meV": -0.27}, {"pair": "Fe–Fe", "distance_Å": 4.9, "neighbours": 2, "J_meV": 0.16}, {"pair": "Fe–Fe", "distance_Å": 5.13, "neighbours": 2, "J_meV": 0.07}, {"pair": "Fe–Fe", "distance_Å": 9.92, "neighbours": 2, "J_meV": -0.01}]}, "structure": {"cell": {"a": 19.076, "b": 5.981, "c": 5.134, "beta": 89.41}, "sites": [["Mg", "8f", 0.2284, 0.1411, 0.2539], ["Fe", "4e", 0, 0.1509, 0.25], ["Ta", "8f", 0.1169, 0.3348, 0.7603], ["O", "8f", 0.0599, 0.1277, 0.9188], ["O", "8f", 0.0726, 0.3923, 0.427], ["O", "8f", 0.1874, 0.3967, 0.0471], ["O", "8f", 0.1914, 0.146, 0.6198]], "relaxed_in": "r²SCAN+U (U = 2.5 eV on Fe)", "starting_structure": "a calculated one from the Materials Project"}, "ground_state": {"method": "r²SCAN+U", "program": "dft", "energy_above_hull_meV_per_atom": 12, "magnetic_order": "ferromagnetic", "kind_of_order_is_decided_in_this_method": false}, "notes_on_the_results": {"notes": ["They are fitted to E = −Σ J e·e over pairs of unit vectors, so a positive J favours parallel spins. There are 5 couplings, out to 9.9 Å, which take in those of longer bonds. Of the couplings, 1 is too small to tell from none, and taken as none. The fit misses the energies by 0.00 meV per spin, where those energies span 0.86 meV per spin. One of the orders lies 0.54 meV per spin below the calculated order.", "All of one atom's couplings add up to: Fe −0.08 meV.", "Cooled in UppASD, the model ends in a spiral or canted state, 0.54 meV per spin below this order. In that state the Fe–Fe pairs at 3.14 Å that are parallel in this order have a mean cosine of −1.00, and the Fe–Fe pairs at 9.92 Å that are parallel in this order have a mean cosine of −0.02.", "In a classical Monte Carlo (UppASD) the cooled state orders at 1.7 K, against 3.9 K in mean field. Since that state isn't the collinear order that was calculated, neither of its temperatures is given as a value. In one direction its order has next to no stiffness, since its layers or chains are hardly coupled or since couplings cancel, and a lone layer or chain of such spins never quite orders. So the Monte Carlo's figure is only an estimate: the temperature at which the order spreads across the finite sample that was simulated, or across one of its layers. Whether and where the real crystal orders would depend on its anisotropy and on quantum fluctuations, which are left out.", "The remaining notes are on the crystal's structure and ground state.", "The lowest calculated mixture of competing phases rests on the fitted energy of Fe, with which that metal's compounds are usually off by 0.1 eV for each of its atoms, and seldom by over 0.3. Alloys and other metal-rich compounds of Fe are left out in r²SCAN+U, and one of them might lower the mixture.", "The magnetic order is undecided, since the lowest states are too close to rank with confidence.", "The gap depends on the order: in r²SCAN+U and on the same k-points, another state, with opposed spins and no net moment, has a gap that is 0.09 eV wider."]}, "run_times": {"this_property": ["r²SCAN+U single point, 13 runs (spin-polarised): from 12 s (26 atoms, 36 k-points) to 38 s (52 atoms, 24 k-points) on 16 vCPUs (AMD EPYC), summing to 5.8 min.", "UppASD, classical Heisenberg Monte Carlo temperature scan with the model's ground state (2 spins and 8 couplings per cell, supercells of some thousands of spins): 25 s on 16 vCPUs (Intel Xeon).", "Together these used 99 vCPU-minutes."]}}